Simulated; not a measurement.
{"material": "amorphous Ta₂Zr₂O₉ on 4H-SiC", "family": "amorphous insulators on GaN and silicon carbide", "design": {"channel": "4H-SiC", "host": "Zr", "guest": "Ta", "share": 0.5, "nitrogen": 0}, "what": "one periodic stack of amorphous Ta₂Zr₂O₉ and 4H-SiC(0001), with two interfaces", "formula": "Ta14Zr14C120H24O75Si120", "method": "Quenched from the melt with the learned potential PET-MAD, and partly relaxed in r²SCAN with the channel's inner planes held. The barriers use this stack's line-up, HSE06 edges for the channel, and dielectric-dependent PBE0 edges for the vibrating glass. The channel is two mirrored halves, whose backs are capped with hydrogen and face each other across a gap.", "check_against_measurements": {"summary": "Barriers for holes were compared with 18 photoemission values from three groups, mostly of simple oxides on GaN. A change of insulator within one group's values was 0.63 eV off, against 1.03 eV for predicting no change, but among the metal oxides alone it was hardly better than predicting no change. Barriers for electrons failed the same check (1.6 eV off, no better than no change), and oxynitrides, the interface's own dipole and the other properties are unchecked.", "properties": {"barrier for holes": {"bar": "missed, with an error in a change of 0.63 eV, where 0.5 was allowed and predicting no change gives 1.03", "least_change_taken_as_resolved": "0.65 eV"}}, "failed": {"barrier for electrons": "an error in a change of 1.63 eV, against a bar of 0.50 and 1.60 for predicting no change"}}, "known_limit": "Against 12 measured cases on GaN and SiC, ten of this method's conduction edges were within about 0.8 eV, as often high as low. MgO's was about 3 eV too low, and that of an oxide of Al and Ti 1.5 eV too high. So a change in the barrier for electrons between insulators was no better than predicting none.", "caveats": ["By our own rule, a cell is partly crystallised if its cations' strongest Bragg peak is over half a perfect crystal's. Glassy ones have 0.15 to 0.4 of it, and some lie between.", "The hybrid's gaps of these glasses can miss those of real films by about 2 eV either way. Silica's is 9.9 eV against a measured 8.9 (Afanas'ev and Stesmans, 2000), and MgO's barriers on GaN are 2.3 eV for holes and 0.1 for electrons, against a measured 1.2 and 2.8 (Supardan and colleagues, 2019)."], "quench_ps": 13.8, "partly_crystallised": false, "strongest_bragg_peak_of_the_cations": 0.263, "barriers_ev": {"electrons": 0.584, "holes": 1.833}, "r2scan_gap_at_one_k_point_ev": 2.399, "largest_force_left_ev_angstrom": 0.094, "structure_from_learned_potential": {"lattice_angstrom": [[9.228, 5.328, 0.0], [-9.228, 5.328, 0.0], [0.0, 0.0, 44.332]], "sites_fractional": [["Si", 0.0002, 0.4993, 0.6187], ["Si", 0.1668, 0.8405, 0.6183], ["Si", 0.0011, 0.0036, 0.6176], ["Si", 0.1663, 0.3355, 0.6207], ["Si", 0.341, 0.6702, 0.6191], ["Si", 0.3322, 0.1659, 0.6146], ["Si", 0.5013, 0.4997, 0.618], ["Si", 0.6681, 0.8332, 0.618], ["Si", 0.4966, 0.9975, 0.6187], ["Si", 0.6663, 0.3326, 0.6176], ["Si", 0.8375, 0.6684, 0.6184], ["Si", 0.8321, 0.1707, 0.6191], ["C", 0.1693, 0.6698, 0.606], ["C", 0.3338, 0.9998, 0.6028], ["C", 0.1667, 0.1705, 0.6035], ["C", 0.3344, 0.5, 0.6049], ["C", 0.5031, 0.8359, 0.6037], ["C", 0.5015, 0.3348, 0.6034], ["C", 0.668, 0.6658, 0.6044], ["C", 0.833, 0.0028, 0.605], ["C", 0.6637, 0.1654, 0.6044], ["C", 0.8334, 0.499, 0.604], ["C", 0.9999, 0.836, 0.6033], ["C", 0.0008, 0.3341, 0.6045], ["Si", 0.1672, 0.6672, 0.5623], ["Si", 0.3333, 0.9993, 0.5609], ["Si", 0.1662, 0.1678, 0.5613], ["Si", 0.3331, 0.4997, 0.5619], ["Si", 0.5005, 0.8339, 0.5614], ["Si", 0.5006, 0.3342, 0.5609], ["Si", 0.6667, 0.6663, 0.5616], ["Si", 0.8331, 0.0007, 0.5618], ["Si", 0.666, 0.1662, 0.5616], ["Si", 0.8333, 0.4996, 0.5615], ["Si", 1.0, 0.8337, 0.5613], ["Si", 0.0004, 0.3334, 0.5619], ["C", 0.1667, 0.5, 0.5473], ["C", 0.3333, 0.8333, 0.5473], ["C", 0.1667, 1.0, 0.5473], ["C", 0.3333, 0.3333, 0.5473], ["C", 0.5, 0.6667, 0.5473], ["C", 0.5, 0.1667, 0.5473], ["C", 0.6667, 0.5, 0.5473], ["C", 0.8333, 0.8333, 0.5473], ["C", 0.6667, 1.0, 0.5473], ["C", 0.8333, 0.3333, 0.5473], ["C", 0.0, 0.6667, 0.5473], ["C", 0.0, 0.1667, 0.5473], ["Si", 0.1667, 0.5, 0.5046], ["Si", 0.3333, 0.8333, 0.5046], ["Si", 0.1667, 1.0, 0.5046], ["Si", 0.3333, 0.3333, 0.5046], ["Si", 0.5, 0.6667, 0.5046], ["Si", 0.5, 0.1667, 0.5046], ["Si", 0.6667, 0.5, 0.5046], ["Si", 0.8333, 0.8333, 0.5046], ["Si", 0.6667, 1.0, 0.5046], ["Si", 0.8333, 0.3333, 0.5046], ["Si", 0.0, 0.6667, 0.5046], ["Si", 0.0, 0.1667, 0.5046], ["C", 0.1667, 0.6667, 0.4903], ["C", 0.3333, 0.0, 0.4903], ["C", 0.1667, 0.1667, 0.4903], ["C", 0.3333, 0.5, 0.4903], ["C", 0.5, 0.8333, 0.4903], ["C", 0.5, 0.3333, 0.4903], ["C", 0.6667, 0.6667, 0.4903], ["C", 0.8333, 0.0, 0.4903], ["C", 0.6667, 0.1667, 0.4903], ["C", 0.8333, 0.5, 0.4903], ["C", 0.0, 0.8333, 0.4903], ["C", 0.0, 0.3333, 0.4903], ["Si", 0.1667, 0.6667, 0.4478], ["Si", 0.3333, 0.0, 0.4478], ["Si", 0.1667, 0.1667, 0.4478], ["Si", 0.3333, 0.5, 0.4478], ["Si", 0.5, 0.8333, 0.4478], ["Si", 0.5, 0.3333, 0.4478], ["Si", 0.6667, 0.6667, 0.4478], ["Si", 0.8333, 0.0, 0.4478], ["Si", 0.6667, 0.1667, 0.4478], ["Si", 0.8333, 0.5, 0.4478], ["Si", 0.0, 0.8333, 0.4478], ["Si", 0.0, 0.3333, 0.4478], ["C", 1.0, 0.5, 0.4337], ["C", 0.1667, 0.8333, 0.4337], ["C", 0.0, 0.0, 0.4337], ["C", 0.1667, 0.3333, 0.4337], ["C", 0.3333, 0.6667, 0.4337], ["C", 0.3333, 0.1667, 0.4337], ["C", 0.5, 0.5, 0.4337], ["C", 0.6667, 0.8333, 0.4337], ["C", 0.5, 1.0, 0.4337], ["C", 0.6667, 0.3333, 0.4337], ["C", 0.8333, 0.6667, 0.4337], ["C", 0.8333, 0.1667, 0.4337], ["Si", 1.0, 0.5, 0.391], ["Si", 0.1667, 0.8333, 0.391], ["Si", 0.0, 0.0, 0.391], ["Si", 0.1667, 0.3333, 0.391], ["Si", 0.3333, 0.6667, 0.391], ["Si", 0.3333, 0.1667, 0.391], ["Si", 0.5, 0.5, 0.391], ["Si", 0.6667, 0.8333, 0.391], ["Si", 0.5, 1.0, 0.391], ["Si", 0.6667, 0.3333, 0.391], ["Si", 0.8333, 0.6667, 0.391], ["Si", 0.8333, 0.1667, 0.391], ["C", 0.1667, 0.6667, 0.3768], ["C", 0.3333, 0.0, 0.3768], ["C", 0.1667, 0.1667, 0.3768], ["C", 0.3333, 0.5, 0.3768], ["C", 0.5, 0.8333, 0.3768], ["C", 0.5, 0.3333, 0.3768], ["C", 0.6667, 0.6667, 0.3768], ["C", 0.8333, 0.0, 0.3768], ["C", 0.6667, 0.1667, 0.3768], ["C", 0.8333, 0.5, 0.3768], ["C", 0.0, 0.8333, 0.3768], ["C", 0.0, 0.3333, 0.3768], ["H", 0.1667, 0.6667, 0.3526], ["H", 0.3333, 0.0, 0.3526], ["H", 0.1667, 0.1667, 0.3526], ["H", 0.3333, 0.5, 0.3526], ["H", 0.5, 0.8333, 0.3526], ["H", 0.5, 0.3333, 0.3526], ["H", 0.6667, 0.6667, 0.3526], ["H", 0.8333, 0.0, 0.3526], ["H", 0.6667, 0.1667, 0.3526], ["H", 0.8333, 0.5, 0.3526], ["H", 0.0, 0.8333, 0.3526], ["H", 0.0, 0.3333, 0.3526], ["Si", 0.9993, 0.5052, 0.9987], ["Si", 0.1696, 0.8365, 0.9993], ["Si", 0.0028, 0.0055, 0.0018], ["Si", 0.1687, 0.3366, 0.9997], ["Si", 0.3349, 0.6696, 0.9991], ["Si", 0.331, 0.173, 0.9982], ["Si", 0.5059, 0.5061, 0.9985], ["Si", 0.6692, 0.8353, 0.0], ["Si", 0.5007, 0.0012, 0.9985], ["Si", 0.6652, 0.3359, 0.0], ["Si", 0.8396, 0.6747, 0.0009], ["Si", 0.8358, 0.1738, 0.0023], ["C", 0.1671, 0.669, 0.0134], ["C", 0.3348, 0.0051, 0.0123], ["C", 0.168, 0.1716, 0.0149], ["C", 0.3368, 0.5035, 0.0129], ["C", 0.502, 0.8356, 0.0136], ["C", 0.4993, 0.3366, 0.0132], ["C", 0.6705, 0.6707, 0.0142], ["C", 0.8334, 0.0036, 0.0147], ["C", 0.6654, 0.1686, 0.0141], ["C", 0.8337, 0.5036, 0.0139], ["C", 0.0055, 0.8386, 0.0146], ["C", 0.0038, 0.341, 0.0139], ["Si", 0.1665, 0.6668, 0.0564], ["Si", 0.3335, 0.001, 0.056], ["Si", 0.1674, 0.1678, 0.057], ["Si", 0.3341, 0.5006, 0.0562], ["Si", 0.5004, 0.8338, 0.0564], ["Si", 0.4995, 0.3338, 0.0562], ["Si", 0.667, 0.667, 0.0568], ["Si", 0.8329, 0.0003, 0.0571], ["Si", 0.6657, 0.1665, 0.0567], ["Si", 0.8334, 0.5005, 0.0567], ["Si", 0.0014, 0.8341, 0.057], ["Si", 0.0012, 0.3353, 0.0567], ["C", 0.1667, 0.5, 0.0709], ["C", 0.3333, 0.8333, 0.0709], ["C", 0.1667, 1.0, 0.0709], ["C", 0.3333, 0.3333, 0.0709], ["C", 0.5, 0.6667, 0.0709], ["C", 0.5, 0.1667, 0.0709], ["C", 0.6667, 0.5, 0.0709], ["C", 0.8333, 0.8333, 0.0709], ["C", 0.6667, 1.0, 0.0709], ["C", 0.8333, 0.3333, 0.0709], ["C", 0.0, 0.6667, 0.0709], ["C", 0.0, 0.1667, 0.0709], ["Si", 0.1667, 0.5, 0.1136], ["Si", 0.3333, 0.8333, 0.1136], ["Si", 0.1667, 1.0, 0.1136], ["Si", 0.3333, 0.3333, 0.1136], ["Si", 0.5, 0.6667, 0.1136], ["Si", 0.5, 0.1667, 0.1136], ["Si", 0.6667, 0.5, 0.1136], ["Si", 0.8333, 0.8333, 0.1136], ["Si", 0.6667, 1.0, 0.1136], ["Si", 0.8333, 0.3333, 0.1136], ["Si", 0.0, 0.6667, 0.1136], ["Si", 0.0, 0.1667, 0.1136], ["C", 0.1667, 0.6667, 0.1278], ["C", 0.3333, 0.0, 0.1278], ["C", 0.1667, 0.1667, 0.1278], ["C", 0.3333, 0.5, 0.1278], ["C", 0.5, 0.8333, 0.1278], ["C", 0.5, 0.3333, 0.1278], ["C", 0.6667, 0.6667, 0.1278], ["C", 0.8333, 0.0, 0.1278], ["C", 0.6667, 0.1667, 0.1278], ["C", 0.8333, 0.5, 0.1278], ["C", 0.0, 0.8333, 0.1278], ["C", 0.0, 0.3333, 0.1278], ["Si", 0.1667, 0.6667, 0.1704], ["Si", 0.3333, 0.0, 0.1704], ["Si", 0.1667, 0.1667, 0.1704], ["Si", 0.3333, 0.5, 0.1704], ["Si", 0.5, 0.8333, 0.1704], ["Si", 0.5, 0.3333, 0.1704], ["Si", 0.6667, 0.6667, 0.1704], ["Si", 0.8333, 0.0, 0.1704], ["Si", 0.6667, 0.1667, 0.1704], ["Si", 0.8333, 0.5, 0.1704], ["Si", 0.0, 0.8333, 0.1704], ["Si", 0.0, 0.3333, 0.1704], ["C", 1.0, 0.5, 0.1845], ["C", 0.1667, 0.8333, 0.1845], ["C", 0.0, 0.0, 0.1845], ["C", 0.1667, 0.3333, 0.1845], ["C", 0.3333, 0.6667, 0.1845], ["C", 0.3333, 0.1667, 0.1845], ["C", 0.5, 0.5, 0.1845], ["C", 0.6667, 0.8333, 0.1845], ["C", 0.5, 1.0, 0.1845], ["C", 0.6667, 0.3333, 0.1845], ["C", 0.8333, 0.6667, 0.1845], ["C", 0.8333, 0.1667, 0.1845], ["Si", 1.0, 0.5, 0.2272], ["Si", 0.1667, 0.8333, 0.2272], ["Si", 0.0, 0.0, 0.2272], ["Si", 0.1667, 0.3333, 0.2272], ["Si", 0.3333, 0.6667, 0.2272], ["Si", 0.3333, 0.1667, 0.2272], ["Si", 0.5, 0.5, 0.2272], ["Si", 0.6667, 0.8333, 0.2272], ["Si", 0.5, 1.0, 0.2272], ["Si", 0.6667, 0.3333, 0.2272], ["Si", 0.8333, 0.6667, 0.2272], ["Si", 0.8333, 0.1667, 0.2272], ["C", 0.1667, 0.6667, 0.2414], ["C", 0.3333, 0.0, 0.2414], ["C", 0.1667, 0.1667, 0.2414], ["C", 0.3333, 0.5, 0.2414], ["C", 0.5, 0.8333, 0.2414], ["C", 0.5, 0.3333, 0.2414], ["C", 0.6667, 0.6667, 0.2414], ["C", 0.8333, 0.0, 0.2414], ["C", 0.6667, 0.1667, 0.2414], ["C", 0.8333, 0.5, 0.2414], ["C", 0.0, 0.8333, 0.2414], ["C", 0.0, 0.3333, 0.2414], ["H", 0.1667, 0.6667, 0.2655], ["H", 0.3333, 0.0, 0.2655], ["H", 0.1667, 0.1667, 0.2655], ["H", 0.3333, 0.5, 0.2655], ["H", 0.5, 0.8333, 0.2655], ["H", 0.5, 0.3333, 0.2655], ["H", 0.6667, 0.6667, 0.2655], ["H", 0.8333, 0.0, 0.2655], ["H", 0.6667, 0.1667, 0.2655], ["H", 0.8333, 0.5, 0.2655], ["H", 0.0, 0.8333, 0.2655], ["H", 0.0, 0.3333, 0.2655], ["O", 0.5279, 0.8492, 0.7065], ["Zr", 0.6247, 0.5538, 0.7549], ["Ta", 0.9675, 0.9532, 0.8767], ["O", 0.6684, 0.3319, 0.9633], ["O", 0.7123, 0.9697, 0.8025], ["O", 0.6644, 0.8134, 0.6546], ["Zr", 0.5146, 0.1932, 0.7467], ["O", 0.2871, 0.4209, 0.9053], ["O", 0.7971, 0.8545, 0.9087], ["O", 0.8261, 0.5592, 0.9169], ["O", 0.9508, 0.2316, 0.7832], ["O", 0.9896, 0.4962, 0.6555], ["O", 0.5062, 0.4876, 0.6568], ["O", 0.3743, 0.2294, 0.9044], ["Zr", 0.061, 0.543, 0.8653], ["O", 0.1709, 0.3309, 0.9626], ["O", 0.8303, 0.4151, 0.789], ["O", 0.6038, 0.7209, 0.7724], ["Zr", 0.1519, 0.0409, 0.6856], ["O", 0.0935, 0.7092, 0.7722], ["Ta", 0.8276, 0.3122, 0.6889], ["O", 0.8377, 0.6585, 0.7527], ["Ta", 0.2737, 0.1004, 0.8207], ["O", 0.222, 0.7539, 0.6994], ["O", 0.8587, 0.695, 0.9638], ["O", 0.8216, 0.1893, 0.6553], ["O", 0.9312, 0.3467, 0.8418], ["O", 0.4583, 0.7501, 0.9053], ["Ta", 0.4177, 0.5948, 0.8811], ["O", 0.7345, 0.6155, 0.8042], ["O", 0.0316, 0.8484, 0.9047], ["O", 0.9916, 0.6305, 0.8331], ["O", 0.0135, 0.0181, 0.654], ["O", 0.9984, 0.0111, 0.9654], ["O", 0.7743, 0.9743, 0.7378], ["O", 0.2375, 0.9032, 0.8193], ["O", 0.655, 0.6801, 0.7131], ["O", 0.6846, 0.8344, 0.9624], ["O", 0.2461, 0.5625, 0.8584], ["O", 0.4034, 0.8008, 0.7889], ["Ta", 0.1879, 0.3652, 0.704], ["Ta", 0.4828, 0.1697, 0.8836], ["O", 0.3155, 0.1854, 0.9616], ["Zr", 0.6887, 0.7759, 0.8175], ["O", 0.4143, 0.9444, 0.7417], ["Ta", 0.2357, 0.2585, 0.9299], ["Zr", 0.6825, 0.6465, 0.9314], ["O", 0.5386, 0.3556, 0.7718], ["O", 0.767, 0.1219, 0.9141], ["O", 0.9919, 0.3268, 0.7075], ["O", 0.6656, 0.1937, 0.7118], ["Zr", 0.0034, 0.6701, 0.6833], ["O", 0.8421, 0.1856, 0.9652], ["Zr", 0.8852, 0.8712, 0.7358], ["Ta", 0.4856, 0.3166, 0.6792], ["O", 0.8962, 0.0844, 0.8648], ["Zr", 0.3598, 0.8294, 0.9323], ["O", 0.3363, 0.1638, 0.6513], ["Ta", 0.3957, 0.9168, 0.6956], ["Ta", 0.2788, 0.8637, 0.7798], ["O", 0.9532, 0.3876, 0.8979], ["Zr", 0.0797, 0.1716, 0.7678], ["O", 0.147, 0.6782, 0.9078], ["Ta", 0.5282, 0.6955, 0.6852], ["O", 0.4899, 0.9854, 0.9615], ["O", 0.3759, 0.6785, 0.6547], ["O", 0.8623, 0.4914, 0.7046], ["O", 0.6643, 0.1347, 0.8471], ["O", 0.9818, 0.5069, 0.961], ["O", 0.1644, 0.3427, 0.6572], ["O", 0.9846, 0.9498, 0.7741], ["Zr", 0.7857, 0.2095, 0.8051], ["O", 0.6508, 0.3257, 0.6557], ["O", 0.407, 0.9843, 0.897], ["O", 0.3484, 0.5498, 0.7036], ["O", 0.446, 0.203, 0.8423], ["O", 0.2132, 0.2189, 0.8035], ["O", 0.5679, 0.5589, 0.8955], ["O", 0.1634, 0.861, 0.6548], ["O", 0.4776, 0.9825, 0.6556], ["Zr", 0.5999, 0.9182, 0.7617], ["O", 0.0566, 0.1213, 0.9127], ["O", 0.3337, 0.6801, 0.9627], ["O", 0.6737, 0.2819, 0.8964], ["O", 0.1452, 0.0469, 0.8546], ["O", 0.5266, 0.6745, 0.8448], ["O", 0.5683, 0.3874, 0.7161], ["O", 0.2975, 0.2701, 0.6956], ["O", 0.3829, 0.0957, 0.7024], ["O", 0.8559, 0.67, 0.6545], ["Ta", 0.0099, 0.7026, 0.931], ["O", 0.1677, 0.8236, 0.9612], ["O", 0.2154, 0.3547, 0.7452], ["Zr", 0.847, 0.0136, 0.9393], ["Zr", 0.8121, 0.3305, 0.9355], ["O", 0.3277, 0.0739, 0.7765], ["O", 0.528, 0.522, 0.9616], ["O", 0.8587, 0.8291, 0.8467], ["Ta", 0.8202, 0.205, 0.8737], ["Ta", 0.9062, 0.607, 0.7945], ["O", 0.6282, 0.129, 0.7731], ["O", 0.0207, 0.845, 0.7059], ["O", 0.0574, 0.0927, 0.7201]]}, "structure_after_r2scan": {"lattice_angstrom": [[9.228, 5.328, 0.0], [-9.228, 5.328, 0.0], [0.0, 0.0, 44.332]], "sites_fractional": [["Si", 0.9977, 0.4952, 0.6187], ["Si", 0.1676, 0.8364, 0.6191], ["Si", 0.0008, 0.0004, 0.6179], ["Si", 0.1648, 0.3324, 0.6204], ["Si", 0.3384, 0.6692, 0.6195], ["Si", 0.331, 0.1625, 0.6149], ["Si", 0.5005, 0.5001, 0.6166], ["Si", 0.6671, 0.831, 0.6179], ["Si", 0.4961, 0.9951, 0.6188], ["Si", 0.6653, 0.3301, 0.6175], ["Si", 0.8368, 0.6657, 0.6184], ["Si", 0.8305, 0.167, 0.6188], ["C", 0.1674, 0.6665, 0.6062], ["C", 0.3328, 0.9973, 0.6031], ["C", 0.1663, 0.1678, 0.6038], ["C", 0.3329, 0.4995, 0.6051], ["C", 0.5018, 0.8333, 0.6038], ["C", 0.4998, 0.333, 0.6037], ["C", 0.6684, 0.6649, 0.6041], ["C", 0.8327, 0.0001, 0.6051], ["C", 0.6628, 0.1634, 0.6044], ["C", 0.8321, 0.4968, 0.604], ["C", 0.0008, 0.8336, 0.604], ["C", 0.9996, 0.3312, 0.6045], ["Si", 0.1669, 0.6668, 0.5623], ["Si", 0.3329, 0.9987, 0.561], ["Si", 0.1661, 0.1671, 0.5613], ["Si", 0.3328, 0.4998, 0.5618], ["Si", 0.5003, 0.8335, 0.5615], ["Si", 0.5003, 0.3336, 0.5609], ["Si", 0.6671, 0.6663, 0.5613], ["Si", 0.8331, 0.0002, 0.5619], ["Si", 0.6658, 0.1658, 0.5616], ["Si", 0.833, 0.4991, 0.5615], ["Si", 0.0004, 0.8334, 0.5616], ["Si", 0.0001, 0.3328, 0.5618], ["C", 0.1667, 0.5, 0.5473], ["C", 0.3333, 0.8333, 0.5473], ["C", 0.1667, 1.0, 0.5473], ["C", 0.3333, 0.3333, 0.5473], ["C", 0.5, 0.6667, 0.5473], ["C", 0.5, 0.1667, 0.5473], ["C", 0.6667, 0.5, 0.5473], ["C", 0.8333, 0.8333, 0.5473], ["C", 0.6667, 1.0, 0.5473], ["C", 0.8333, 0.3333, 0.5473], ["C", 0.0, 0.6667, 0.5473], ["C", 0.0, 0.1667, 0.5473], ["Si", 0.1667, 0.5, 0.5046], ["Si", 0.3333, 0.8333, 0.5046], ["Si", 0.1667, 1.0, 0.5046], ["Si", 0.3333, 0.3333, 0.5046], ["Si", 0.5, 0.6667, 0.5046], ["Si", 0.5, 0.1667, 0.5046], ["Si", 0.6667, 0.5, 0.5046], ["Si", 0.8333, 0.8333, 0.5046], ["Si", 0.6667, 1.0, 0.5046], ["Si", 0.8333, 0.3333, 0.5046], ["Si", 0.0, 0.6667, 0.5046], ["Si", 0.0, 0.1667, 0.5046], ["C", 0.1667, 0.6667, 0.4903], ["C", 0.3333, 0.0, 0.4903], ["C", 0.1667, 0.1667, 0.4903], ["C", 0.3333, 0.5, 0.4903], ["C", 0.5, 0.8333, 0.4903], ["C", 0.5, 0.3333, 0.4903], ["C", 0.6667, 0.6667, 0.4903], ["C", 0.8333, 0.0, 0.4903], ["C", 0.6667, 0.1667, 0.4903], ["C", 0.8333, 0.5, 0.4903], ["C", 0.0, 0.8333, 0.4903], ["C", 0.0, 0.3333, 0.4903], ["Si", 0.1667, 0.6667, 0.4478], ["Si", 0.3333, 0.0, 0.4478], ["Si", 0.1667, 0.1667, 0.4478], ["Si", 0.3333, 0.5, 0.4478], ["Si", 0.5, 0.8333, 0.4478], ["Si", 0.5, 0.3333, 0.4478], ["Si", 0.6667, 0.6667, 0.4478], ["Si", 0.8333, 0.0, 0.4478], ["Si", 0.6667, 0.1667, 0.4478], ["Si", 0.8333, 0.5, 0.4478], ["Si", 0.0, 0.8333, 0.4478], ["Si", 0.0, 0.3333, 0.4478], ["C", 1.0, 0.5, 0.4337], ["C", 0.1667, 0.8333, 0.4337], ["C", 0.0, 0.0, 0.4337], ["C", 0.1667, 0.3333, 0.4337], ["C", 0.3333, 0.6667, 0.4337], ["C", 0.3333, 0.1667, 0.4337], ["C", 0.5, 0.5, 0.4337], ["C", 0.6667, 0.8333, 0.4337], ["C", 0.5, 1.0, 0.4337], ["C", 0.6667, 0.3333, 0.4337], ["C", 0.8333, 0.6667, 0.4337], ["C", 0.8333, 0.1667, 0.4337], ["Si", 1.0, 0.5, 0.391], ["Si", 0.1667, 0.8333, 0.391], ["Si", 0.0, 0.0, 0.391], ["Si", 0.1667, 0.3333, 0.391], ["Si", 0.3333, 0.6667, 0.391], ["Si", 0.3333, 0.1667, 0.391], ["Si", 0.5, 0.5, 0.391], ["Si", 0.6667, 0.8333, 0.391], ["Si", 0.5, 1.0, 0.391], ["Si", 0.6667, 0.3333, 0.391], ["Si", 0.8333, 0.6667, 0.391], ["Si", 0.8333, 0.1667, 0.391], ["C", 0.1667, 0.6667, 0.3768], ["C", 0.3333, 0.0, 0.3768], ["C", 0.1667, 0.1667, 0.3768], ["C", 0.3333, 0.5, 0.3768], ["C", 0.5, 0.8333, 0.3768], ["C", 0.5, 0.3333, 0.3768], ["C", 0.6667, 0.6667, 0.3768], ["C", 0.8333, 0.0, 0.3768], ["C", 0.6667, 0.1667, 0.3768], ["C", 0.8333, 0.5, 0.3768], ["C", 0.0, 0.8333, 0.3768], ["C", 0.0, 0.3333, 0.3768], ["H", 0.1667, 0.6667, 0.3526], ["H", 0.3333, 0.0, 0.3526], ["H", 0.1667, 0.1667, 0.3526], ["H", 0.3333, 0.5, 0.3526], ["H", 0.5, 0.8333, 0.3526], ["H", 0.5, 0.3333, 0.3526], ["H", 0.6667, 0.6667, 0.3526], ["H", 0.8333, 0.0, 0.3526], ["H", 0.6667, 0.1667, 0.3526], ["H", 0.8333, 0.5, 0.3526], ["H", 0.0, 0.8333, 0.3526], ["H", 0.0, 0.3333, 0.3526], ["Si", 0.9966, 0.5006, 0.9988], ["Si", 0.167, 0.8324, 0.9993], ["Si", 0.0014, 0.0025, 0.0018], ["Si", 0.1668, 0.3323, 0.9996], ["Si", 0.3324, 0.6652, 0.9996], ["Si", 0.3298, 0.1691, 0.9987], ["Si", 0.5037, 0.5026, 0.9991], ["Si", 0.6672, 0.832, 0.0004], ["Si", 0.4979, 0.9965, 0.9984], ["Si", 0.6631, 0.3319, 0.0003], ["Si", 0.8367, 0.6709, 0.0009], ["Si", 0.8337, 0.17, 0.0022], ["C", 0.1649, 0.6655, 0.0135], ["C", 0.3327, 0.0012, 0.0123], ["C", 0.1667, 0.1682, 0.0151], ["C", 0.3345, 0.4997, 0.0131], ["C", 0.5, 0.8322, 0.0137], ["C", 0.498, 0.3335, 0.0135], ["C", 0.6687, 0.6677, 0.0144], ["C", 0.8322, 0.0008, 0.0147], ["C", 0.6634, 0.1647, 0.0141], ["C", 0.8316, 0.5004, 0.0139], ["C", 0.0034, 0.8354, 0.0144], ["C", 0.0021, 0.3372, 0.0138], ["Si", 0.1659, 0.6661, 0.0564], ["Si", 0.3331, 0.0003, 0.0559], ["Si", 0.1671, 0.1672, 0.057], ["Si", 0.3336, 0.4997, 0.0562], ["Si", 0.5001, 0.8332, 0.0564], ["Si", 0.4993, 0.3333, 0.0563], ["Si", 0.6668, 0.6665, 0.0568], ["Si", 0.8327, 0.9999, 0.0571], ["Si", 0.6652, 0.1656, 0.0567], ["Si", 0.833, 0.5, 0.0566], ["Si", 0.0011, 0.8337, 0.0569], ["Si", 0.001, 0.3347, 0.0566], ["C", 0.1667, 0.5, 0.0709], ["C", 0.3333, 0.8333, 0.0709], ["C", 0.1667, 1.0, 0.0709], ["C", 0.3333, 0.3333, 0.0709], ["C", 0.5, 0.6667, 0.0709], ["C", 0.5, 0.1667, 0.0709], ["C", 0.6667, 0.5, 0.0709], ["C", 0.8333, 0.8333, 0.0709], ["C", 0.6667, 1.0, 0.0709], ["C", 0.8333, 0.3333, 0.0709], ["C", 0.0, 0.6667, 0.0709], ["C", 0.0, 0.1667, 0.0709], ["Si", 0.1667, 0.5, 0.1136], ["Si", 0.3333, 0.8333, 0.1136], ["Si", 0.1667, 1.0, 0.1136], ["Si", 0.3333, 0.3333, 0.1136], ["Si", 0.5, 0.6667, 0.1136], ["Si", 0.5, 0.1667, 0.1136], ["Si", 0.6667, 0.5, 0.1136], ["Si", 0.8333, 0.8333, 0.1136], ["Si", 0.6667, 1.0, 0.1136], ["Si", 0.8333, 0.3333, 0.1136], ["Si", 0.0, 0.6667, 0.1136], ["Si", 0.0, 0.1667, 0.1136], ["C", 0.1667, 0.6667, 0.1278], ["C", 0.3333, 0.0, 0.1278], ["C", 0.1667, 0.1667, 0.1278], ["C", 0.3333, 0.5, 0.1278], ["C", 0.5, 0.8333, 0.1278], ["C", 0.5, 0.3333, 0.1278], ["C", 0.6667, 0.6667, 0.1278], ["C", 0.8333, 0.0, 0.1278], ["C", 0.6667, 0.1667, 0.1278], ["C", 0.8333, 0.5, 0.1278], ["C", 0.0, 0.8333, 0.1278], ["C", 0.0, 0.3333, 0.1278], ["Si", 0.1667, 0.6667, 0.1704], ["Si", 0.3333, 0.0, 0.1704], ["Si", 0.1667, 0.1667, 0.1704], ["Si", 0.3333, 0.5, 0.1704], ["Si", 0.5, 0.8333, 0.1704], ["Si", 0.5, 0.3333, 0.1704], ["Si", 0.6667, 0.6667, 0.1704], ["Si", 0.8333, 0.0, 0.1704], ["Si", 0.6667, 0.1667, 0.1704], ["Si", 0.8333, 0.5, 0.1704], ["Si", 0.0, 0.8333, 0.1704], ["Si", 0.0, 0.3333, 0.1704], ["C", 1.0, 0.5, 0.1845], ["C", 0.1667, 0.8333, 0.1845], ["C", 0.0, 0.0, 0.1845], ["C", 0.1667, 0.3333, 0.1845], ["C", 0.3333, 0.6667, 0.1845], ["C", 0.3333, 0.1667, 0.1845], ["C", 0.5, 0.5, 0.1845], ["C", 0.6667, 0.8333, 0.1845], ["C", 0.5, 1.0, 0.1845], ["C", 0.6667, 0.3333, 0.1845], ["C", 0.8333, 0.6667, 0.1845], ["C", 0.8333, 0.1667, 0.1845], ["Si", 1.0, 0.5, 0.2272], ["Si", 0.1667, 0.8333, 0.2272], ["Si", 0.0, 0.0, 0.2272], ["Si", 0.1667, 0.3333, 0.2272], ["Si", 0.3333, 0.6667, 0.2272], ["Si", 0.3333, 0.1667, 0.2272], ["Si", 0.5, 0.5, 0.2272], ["Si", 0.6667, 0.8333, 0.2272], ["Si", 0.5, 1.0, 0.2272], ["Si", 0.6667, 0.3333, 0.2272], ["Si", 0.8333, 0.6667, 0.2272], ["Si", 0.8333, 0.1667, 0.2272], ["C", 0.1667, 0.6667, 0.2414], ["C", 0.3333, 0.0, 0.2414], ["C", 0.1667, 0.1667, 0.2414], ["C", 0.3333, 0.5, 0.2414], ["C", 0.5, 0.8333, 0.2414], ["C", 0.5, 0.3333, 0.2414], ["C", 0.6667, 0.6667, 0.2414], ["C", 0.8333, 0.0, 0.2414], ["C", 0.6667, 0.1667, 0.2414], ["C", 0.8333, 0.5, 0.2414], ["C", 0.0, 0.8333, 0.2414], ["C", 0.0, 0.3333, 0.2414], ["H", 0.1667, 0.6667, 0.2655], ["H", 0.3333, 0.0, 0.2655], ["H", 0.1667, 0.1667, 0.2655], ["H", 0.3333, 0.5, 0.2655], ["H", 0.5, 0.8333, 0.2655], ["H", 0.5, 0.3333, 0.2655], ["H", 0.6667, 0.6667, 0.2655], ["H", 0.8333, 0.0, 0.2655], ["H", 0.6667, 0.1667, 0.2655], ["H", 0.8333, 0.5, 0.2655], ["H", 0.0, 0.8333, 0.2655], ["H", 0.0, 0.3333, 0.2655], ["O", 0.5134, 0.8323, 0.706], ["Zr", 0.6081, 0.5277, 0.754], ["Ta", 0.9515, 0.9338, 0.8761], ["O", 0.6639, 0.3242, 0.9636], ["O", 0.6898, 0.941, 0.802], ["O", 0.6595, 0.8078, 0.6546], ["Zr", 0.4955, 0.1615, 0.7447], ["O", 0.2814, 0.4021, 0.9062], ["O", 0.7879, 0.8433, 0.9091], ["O", 0.8191, 0.5441, 0.9178], ["O", 0.9341, 0.2022, 0.7848], ["O", 0.9823, 0.4857, 0.6555], ["O", 0.5042, 0.4932, 0.656], ["O", 0.3598, 0.2034, 0.904], ["Zr", 0.05, 0.5249, 0.8649], ["O", 0.1659, 0.3201, 0.9625], ["O", 0.8114, 0.3855, 0.7895], ["O", 0.5814, 0.6907, 0.7716], ["Zr", 0.1471, 0.0258, 0.6866], ["O", 0.0741, 0.6774, 0.7718], ["Ta", 0.8172, 0.2949, 0.6889], ["O", 0.8217, 0.6355, 0.7523], ["Ta", 0.2579, 0.0725, 0.8196], ["O", 0.1975, 0.7129, 0.7012], ["O", 0.8531, 0.6885, 0.9637], ["O", 0.8163, 0.1777, 0.6551], ["O", 0.9191, 0.3271, 0.8419], ["O", 0.4506, 0.7318, 0.906], ["Ta", 0.4088, 0.5764, 0.8819], ["O", 0.7165, 0.5881, 0.8034], ["O", 0.0183, 0.8316, 0.9045], ["O", 0.9729, 0.6063, 0.8326], ["O", 0.0138, 0.0089, 0.6544], ["O", 0.9986, 0.0086, 0.9653], ["O", 0.7596, 0.9474, 0.7381], ["O", 0.2235, 0.8762, 0.8179], ["O", 0.6447, 0.6616, 0.7124], ["O", 0.682, 0.8303, 0.9629], ["O", 0.2337, 0.5394, 0.8598], ["O", 0.3869, 0.7743, 0.7886], ["Ta", 0.181, 0.3507, 0.7037], ["Ta", 0.4717, 0.1493, 0.8827], ["O", 0.3149, 0.1781, 0.9621], ["Zr", 0.6698, 0.7489, 0.8166], ["O", 0.3961, 0.9114, 0.7406], ["Ta", 0.2258, 0.2389, 0.9304], ["Zr", 0.6763, 0.6365, 0.9318], ["O", 0.5219, 0.3268, 0.7697], ["O", 0.7625, 0.1123, 0.9144], ["O", 0.9823, 0.3088, 0.707], ["O", 0.6568, 0.175, 0.7118], ["Zr", 0.9897, 0.6497, 0.6841], ["O", 0.8381, 0.1786, 0.9652], ["Zr", 0.8758, 0.8503, 0.7362], ["Ta", 0.4815, 0.3229, 0.6764], ["O", 0.8819, 0.0665, 0.8649], ["Zr", 0.3536, 0.8166, 0.9327], ["O", 0.3371, 0.1595, 0.652], ["Ta", 0.3663, 0.88, 0.6922], ["Ta", 0.2611, 0.8337, 0.7782], ["O", 0.9421, 0.3741, 0.8976], ["Zr", 0.0684, 0.1534, 0.7675], ["O", 0.1399, 0.6642, 0.9082], ["Ta", 0.5246, 0.6865, 0.6845], ["O", 0.4844, 0.9759, 0.9615], ["O", 0.3663, 0.6822, 0.656], ["O", 0.8482, 0.4726, 0.705], ["O", 0.6486, 0.1156, 0.8474], ["O", 0.9769, 0.4991, 0.9611], ["O", 0.1638, 0.3359, 0.6571], ["O", 0.9724, 0.9293, 0.7746], ["Zr", 0.7633, 0.177, 0.8046], ["O", 0.6472, 0.3219, 0.6558], ["O", 0.4006, 0.9655, 0.8964], ["O", 0.3465, 0.5321, 0.7026], ["O", 0.4286, 0.1774, 0.8415], ["O", 0.2037, 0.1962, 0.8023], ["O", 0.5606, 0.5427, 0.8962], ["O", 0.173, 0.851, 0.6567], ["O", 0.4763, 0.9785, 0.6555], ["Zr", 0.5785, 0.8883, 0.76], ["O", 0.0472, 0.1054, 0.9118], ["O", 0.3294, 0.6705, 0.9631], ["O", 0.6618, 0.2639, 0.8963], ["O", 0.1272, 0.0193, 0.8532], ["O", 0.5126, 0.651, 0.8449], ["O", 0.5551, 0.3623, 0.7145], ["O", 0.2913, 0.2539, 0.6967], ["O", 0.35, 0.0492, 0.7034], ["O", 0.8519, 0.6639, 0.6546], ["Ta", 0.004, 0.69, 0.9312], ["O", 0.1625, 0.8154, 0.9611], ["O", 0.2012, 0.3411, 0.7452], ["Zr", 0.8432, 0.0061, 0.9393], ["Zr", 0.8041, 0.3206, 0.9355], ["O", 0.3112, 0.0446, 0.7751], ["O", 0.5248, 0.5166, 0.9623], ["O", 0.8375, 0.8063, 0.847], ["Ta", 0.808, 0.1899, 0.8735], ["Ta", 0.888, 0.5779, 0.7941], ["O", 0.6108, 0.1005, 0.7718], ["O", 0.0128, 0.8284, 0.7063], ["O", 0.0482, 0.074, 0.7211]]}, "definitions": "The barrier for holes is the channel's valence edge less the insulator's, and that for electrons is the insulator's conduction edge less the channel's. By our own rule, the glass's valence edge passes over one filled level for every 20 anions, which in oxides usually puts it 0.2 to 0.7 eV under the highest, and with nitrogen can put it further. Its conduction edge passes over up to as many empty levels that are spread over fewer than ten atoms.", "run_times": ["r²SCAN and HSE06 on the channel's crystal (8 atoms): 8 s on 16 vCPUs (Intel Xeon).", "melt, quench and vibrations of the glass with PET-MAD, 6 runs (104 atoms): 978 to 2,252 s each on 4 vCPUs (AMD EPYC, Intel Xeon).", "r²SCAN relaxation of the glass in the DFT code, 6 runs (104 atoms): 138 to 628 s each on 16 vCPUs (AMD EPYC, Intel Xeon).", "levels of the glass in the DFT code, once with HSE06 and twice with dielectric-dependent PBE0, 6 runs (104 atoms): 210 to 450 s each on 16 vCPUs (AMD EPYC).", "melt and quench of the insulator on the channel with PET-MAD, 10 runs (271 atoms): 586 to 1,545 s each on 16 vCPUs (AMD EPYC, Intel Xeon).", "r²SCAN relaxation of the stack in the DFT code, 10 runs (367 atoms): 159 to 639 s each on 16 vCPUs (AMD EPYC, Intel Xeon)."]}